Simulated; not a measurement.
{"formula": "CsSrPuCl6", "space_group": "P-31c", "property": "Bader charges", "method": {"name": "r²SCAN+U (U = 1 eV on Pu), with Bader's analysis of the density", "program": "our DFT code", "known_error": "In our tests on over 100 crystals, our DFT code's and VASP's mean charges of an element differed by 0.01 e in the median, and by about 0.3 e at most, in perchlorates, where our DFT code's match a calculation with all the electrons."}, "notes": ["A Bader charge is not an oxidation state: in a salt it's usually smaller, and in an alloy it also counts how the atoms share the space.", "Our own script averages the atoms' charges, and gives any maximum of the density on a bond between two like atoms of a non-metal or metalloid to those atoms.", "The values leave out spin–orbit coupling.", "The remaining notes are on the crystal's structure and ground state.", "With spin–orbit coupling a gap in r²SCAN+U is usually too narrow, so it needn't be nearer the real one than the gap without.", "r²SCAN+U can choose the wrong magnetic order, or give one to a crystal that really has none."], "caution": "The crystal's structure or ground state is in some doubt; see the notes after the results.", "values": {"mean_charges_e": {"Cs": 0.91, "Sr": 1.64, "Pu": 2.07, "Cl": -0.77}, "mean_basin_volumes_Å3": {"Cs": 40.6, "Sr": 19.2, "Pu": 20.7, "Cl": 37.4}}, "structure": {"cell": {"a": 7.485, "c": 14.653}, "sites": [["Cs", "2b", 0, 0, 0], ["Sr", "2c", "1/3", "2/3", 0.25], ["Pu", "2d", "2/3", "1/3", 0.25], ["Cl", "12i", 0.0155, 0.3827, 0.6444]], "relaxed_in": "r²SCAN+U (U = 1 eV on Pu)", "starting_structure": "a calculated one from the Alexandria database"}, "ground_state": {"method": "r²SCAN+U", "program": "our DFT code", "energy_above_hull_meV_per_atom": 27, "magnetic_order": "ferromagnetic", "kind_of_order_is_decided_in_this_method": false}, "notes_on_the_results": {"notes": ["The basins leave out 14% of the cell, where the density is under 0.001 electrons per bohr³.", "The remaining notes are on the crystal's structure and ground state.", "The ground state's moments on plutonium are the spins alone, without the orbital moments that spin–orbit coupling brings. The real moments on plutonium, and their order, may be quite different, or they may vanish.", "The magnetic order is undecided, since the lowest states are too close to rank with confidence. The spins lie 7.5 Å or more apart and hardly couple, so they would be paramagnetic at all but the lowest temperatures.", "An order of the f orbitals strains the crystal by up to 0.3% and shifts atoms by up to 0.04 Å, which is averaged out in the structure that is given."]}, "run_times": {"this_property": ["Our DFT code, r²SCAN+U single point with Bader charges (18 atoms, 60 k-points, spin-polarised): 44 s on 16 vCPUs (AMD EPYC)."]}}